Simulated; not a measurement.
{"formula": "RbTiO(PO4)", "space_group": "Pna2_1", "property": "relaxed structure and ground state", "method": {"name": "r²SCAN+D3", "program": "dft", "in_general": "The crystal is relaxed with density functional theory in a plane-wave PAW code, using r²SCAN+D3, with spin. That is r²SCAN, a meta-GGA functional, with the D3(BJ) correction for dispersion forces. DFT starts from a learned potential's guess (PET-MAD or PET-OMat) where that lies near the starting structure, and from the starting structure too where the guess goes far. A few collinear magnetic orders are tried wherever a moment survives, and the relaxation keeps the starting symmetry unless such an order lowers it. All this is at 0 K, for perfectly ordered crystals, without zero-point energy, spin–orbit coupling or a Hubbard U. D3 adds an attraction between pairs of atoms, whose strength goes by their elements and their numbers of neighbours. It is used with Becke–Johnson damping and without its three-body term. D4 has one, but its pair terms differ too, since they depend on charges and have other fitted numbers. In the binding between layers, chains or molecules, that difference outweighed the triples in about half of 38 crystals that we compared. For some elements the pairs' strength can change abruptly with the number of neighbours, which put steps of up to 75 meV per atom in the energies of their measured crystals as we scaled the cells. Such steps turned up with Cr, Mn, Fe, Co, Ni, Ge, Mo, Tc, Ru, Pd, In, Sn, W, Re, Tl and Pb, though seldom with some of them."}, "values": {"volume_Å3_per_atom": 13.81, "density_g_per_cm3": 3.67, "formation_energy_eV_per_atom": -2.87, "band_gap_eV": 3.57, "least_direct_gap_eV": 3.57, "magnetic_order": "none"}, "structure": {"cell": {"a": 12.928, "b": 6.5, "c": 10.515}, "sites": [["Rb", "4a", 0.1064, 0.1899, 0], ["Rb", "4a", 0.1156, 0.783, 0.2479], ["Ti", "4a", 0.1284, 0.4989, 0.5672], ["Ti", "4a", 0.2466, 0.762, 0.8169], ["P", "4a", 0.0004, 0.334, 0.3126], ["P", "4a", 0.18, 0.0031, 0.5603], ["O", "4a", 0.013, 0.4802, 0.425], ["O", "4a", 0.0133, 0.5398, 0.6893], ["O", "4a", 0.0949, 0.8061, 0.8338], ["O", "4a", 0.0981, 0.2015, 0.2929], ["O", "4a", 0.1126, 0.1922, 0.5889], ["O", "4a", 0.1138, 0.8135, 0.53], ["O", "4a", 0.2207, 0.4604, 0.4307], ["O", "4a", 0.2228, 0.5507, 0.6843], ["O", "4a", 0.2485, 0.4603, 0.1745], ["O", "4a", 0.248, 0.5438, 0.9453]], "relaxed_in": "r²SCAN+D3", "starting_structure": "a measured one from the Crystallography Open Database", "before_relaxation": {"space_group": "Pna2_1", "cell": {"a": 12.963, "b": 6.503, "c": 10.561}, "sites": [["Rb", "4a", 0.1055, 0.1921, 0], ["Rb", "4a", 0.115, 0.7835, 0.2488], ["Ti", "4a", 0.1271, 0.4997, 0.5745], ["Ti", "4a", 0.2483, 0.768, 0.8231], ["P", "4a", 0.0003, 0.3331, 0.3169], ["P", "4a", 0.1799, 0.0019, 0.5623], ["O", "4a", 0.0145, 0.4791, 0.4286], ["O", "4a", 0.0136, 0.5389, 0.6943], ["O", "4a", 0.0945, 0.8062, 0.8376], ["O", "4a", 0.0981, 0.2018, 0.2952], ["O", "4a", 0.1129, 0.1904, 0.5901], ["O", "4a", 0.1138, 0.8115, 0.5322], ["O", "4a", 0.222, 0.4607, 0.4315], ["O", "4a", 0.2226, 0.5451, 0.6845], ["O", "4a", 0.2479, 0.4579, 0.1743], ["O", "4a", 0.249, 0.5437, 0.9474]]}}, "measured": ["Measured at 293 K: a = 12.963 Å, b = 6.503 Å and c = 10.561 Å (Norberg et al., Acta Crystallographica B, 2003; COD 2103975). The relaxed volume is 0.8% smaller. In the measured cell, the relaxed fractional coordinates put every atom within 0.06 Å of its measured place."], "notes_on_the_results": {"notes": ["Relaxed RbTiO(PO₄): space group Pna2_1, 64 atoms in the primitive cell, 13.81 Å³ per atom, 3.67 g/cm³", "Neighbours: Rb1 and Rb2 have 9 O at 2.75 to 3.40 Å [more O from 3.72 Å]. Ti1 and Ti2 have 6 O at 1.77 to 2.12 Å [TiO₆ octahedron, uneven bonds, angles 82 to 100°]. P1 and P2 have 4 O at 1.52 to 1.55 Å. O1, O2, O4, O6, O9 and O10 have 1 P at 1.52 to 1.55 Å, 1 Ti at 1.96 to 2.12 Å (P–O–Ti 131 to 134°) and 2 Rb at 2.75 to 3.21 Å. O3 and O5 have 1 P at 1.54 to 1.55 Å, 1 Ti at 1.99 to 2.02 Å (P–O–Ti 133 to 135°) and 1 Rb at 3.05 to 3.40 Å. O7 has 2 Ti at 1.81 and 1.88 Å (138° apart) and 2 Rb at 2.79 and 3.15 Å. O8 has 2 Ti at 1.77 and 1.98 Å (137° apart) and 2 Rb at 2.80 and 3.07 Å. The shortest Rb–P distance is 3.35 Å, Ti–Ti 3.45 Å, Rb–Ti 3.66 Å and Rb–Rb 3.72 Å.", "Formation energy: −2.870 eV per atom, from bcc Rb (space group Im-3m), ω-Ti (space group P6/mmm; r²SCAN+D3 puts this form 22 meV per atom lower than hcp Ti), black P (space group Cmce; measured enthalpies start from red P or else from white P, which lies higher) and O₂ molecules.", "Magnetism: no moments survive from a start with parallel spins.", "Band gap (r²SCAN+D3): 3.57 eV, direct, at the zone-boundary point k = (0, 0.5, 0.5). Here k is in the reciprocal axes of the conventional cell."]}, "run_times": {"this_calculation": ["The learned potential PET-MAD, first guess at the structure, which DFT may not use (64 atoms): 24 s on 4 vCPUs (Intel Xeon).", "r²SCAN+D3 single point, 2 runs (64 atoms): 26 s (12 k-points, spin-polarised) and 40 s (54 k-points) on 16 vCPUs (AMD EPYC).", "r²SCAN+D3 relaxation (64 atoms, 12 k-points, 7 steps): 27 s on 16 vCPUs (AMD EPYC).", "r²SCAN+D3 single point with band energies, 3 runs (64 atoms, 12 k-points): from 35 s (bands at 20 k-points) to 2.0 min (bands at 30 k-points) on 16 vCPUs, summing to 3.4 min.", "s-dftd3, D3 dispersion energies at several volumes (64 atoms): 2 s on 4 vCPUs (Intel Xeon).", "Together these used 81 vCPU-minutes."]}}